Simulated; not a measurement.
{"formula": "ZnS", "space_group": "P3m1", "property": "elastic stiffness", "method": {"name": "r²SCAN, from the stresses under strains of about 1% with the atoms relaxed, at 0 K", "program": "dft", "known_error": "In our tests of r²SCAN on semiconductors and insulators without moments, the bulk modulus was typically 6% from the measured one (167 crystals), and the shear modulus 4%, mostly too high (57)."}, "notes": ["The constants are the independent ones, in Voigt's notation, with x along a and y in the plane of a and b.", "The first three moduli are a polycrystal's, as Hill's means of Reuss's and Voigt's bounds, and they give the sound speeds and the Debye temperature. The hydrostatic bulk modulus is a single crystal's, in the limit of zero pressure. The minimum conductivity is Cahill's estimate of what vibrations alone would carry in the same solid fully disordered, at high temperature, and isn't the crystal's.", "An elastically stable crystal can still have unstable vibrations.", "The remaining notes are on the crystal's structure and ground state.", "The gap in r²SCAN is typically 20 to 30% too narrow, by our tests."], "values": {"bulk_modulus_GPa": 78.5, "shear_modulus_GPa": 35.7, "young_modulus_GPa": 92.9, "poisson_ratio": 0.3, "elastically_stable": true, "elastic_constants_GPa": {"C11": 129, "C12": 60.0, "C13": 45.1, "C33": 147, "C44": 30.7, "C14": 0.0}, "density_g_per_cm3": 4.13, "hydrostatic_bulk_modulus_GPa": 78.5, "bulk_modulus_bounds_GPa": [78.5, 78.5], "shear_modulus_bounds_GPa": [35.1, 36.3], "universal_anisotropy_index": 0.17, "bulk_over_shear_modulus": 2.2, "young_moduli_along_x_y_z_GPa": [97.2, 97.2, 125], "linear_compressibilities_along_x_y_z_per_TPa": [4.28, 4.28, 4.18], "longitudinal_sound_speed_km_per_s": 5.52, "transverse_sound_speed_km_per_s": 2.94, "mean_sound_speed_km_per_s": 3.28, "debye_temperature_K": 363, "minimum_lattice_thermal_conductivity_W_per_m_K": 0.87}, "measured": ["Measured on ZnS (phase not stated): Debye temperature 315 K.", "Measured on ZnS (phase not stated): Debye temperature 336 K (from elastic constants extrapolated to 0 K).", "Measured on ZnS (zincblende, F-43m): Debye temperature 315 K.", "Measured on ZnS (cubic, F-43m): Poisson's ratio 0.31 (polycrystal, 293 K).", "Measured on ZnS (F-43m): Poisson's ratio 0.32 (295 K, Voigt-Reuss-Hill average of measured elastic constants).", "Measured on ZnS (phase not stated): Poisson's ratio 0.31 (ceramic, 293 K, polycrystal average computed from measured single-crystal data).", "Measured on ZnS (phase not stated): Young's modulus 74 GPa (CVD).", "Measured on ZnS (phase not stated): Young's modulus 76 GPa.", "Measured on ZnS (phase not stated): Young's modulus 74.5 GPa (FLIR grade).", "Measured on ZnS (F-43m): bulk modulus 77.1 GPa.", "Measured on ZnS (zincblende, F-43m): bulk modulus 77 GPa.", "Measured on ZnS (zincblende, F-43m): bulk modulus 75 GPa.", "Measured on ZnS (wurtzite, P63mc): density 4.087 g/cm³ (298 K, artificial, 0.15% Fe total impurity).", "Measured on ZnS (phase not stated): density 4.09 g/cm³ (298 K, CVD).", "Measured on ZnS (wurtzite, P63mc): density 4 g/cm³ (293 to 298 K).", "Measured on ZnS (sphalerite, F-43m): longitudinal speed of sound 5.38 km/s (isotropic polycrystal average).", "Measured on ZnS (sphalerite, F-43m): longitudinal speed of sound 5.38 km/s (isotropic polycrystalline average).", "Measured on ZnS (sphalerite, F-43m): longitudinal speed of sound 5.36 km/s.", "Measured on ZnS (cubic, F-43m): shear modulus 33 GPa (293 K, polycrystal average from single-crystal data).", "Measured on ZnS (β, F-43m): shear modulus 31.2 GPa.", "Measured on ZnS (F-43m): shear modulus 31.5 GPa (295 K, Voigt-Reuss-Hill average of measured elastic constants).", "Measured on ZnS (F-43m): transverse speed of sound 2.78 km/s (from the shear modulus and density).", "Measured on ZnS (sphalerite, F-43m): transverse speed of sound 2.56 km/s."], "structure": {"cell": {"a": 3.81, "c": 49.821}, "sites": [["Zn", "1a", 0, 0, 0], ["Zn", "1a", 0, 0, 0.1251], ["Zn", "1a", 0, 0, 0.3125], ["Zn", "1a", 0, 0, 0.4376], ["Zn", "1a", 0, 0, 0.6875], ["Zn", "1a", 0, 0, 0.8127], ["Zn", "1b", "1/3", "2/3", 0.0625], ["Zn", "1b", "1/3", "2/3", 0.25], ["Zn", "1b", "1/3", "2/3", 0.5], ["Zn", "1b", "1/3", "2/3", 0.6251], ["Zn", "1b", "1/3", "2/3", 0.8751], ["Zn", "1c", "2/3", "1/3", 0.1876], ["Zn", "1c", "2/3", "1/3", 0.375], ["Zn", "1c", "2/3", "1/3", 0.5625], ["Zn", "1c", "2/3", "1/3", 0.7501], ["Zn", "1c", "2/3", "1/3", 0.9375], ["S", "1a", 0, 0, 0.0468], ["S", "1a", 0, 0, 0.1719], ["S", "1a", 0, 0, 0.3593], ["S", "1a", 0, 0, 0.4844], ["S", "1a", 0, 0, 0.7344], ["S", "1a", 0, 0, 0.8595], ["S", "1b", "1/3", "2/3", 0.1095], ["S", "1b", "1/3", "2/3", 0.2968], ["S", "1b", "1/3", "2/3", 0.5468], ["S", "1b", "1/3", "2/3", 0.6719], ["S", "1b", "1/3", "2/3", 0.9219], ["S", "1c", "2/3", "1/3", 0.2344], ["S", "1c", "2/3", "1/3", 0.4219], ["S", "1c", "2/3", "1/3", 0.6095], ["S", "1c", "2/3", "1/3", 0.797], ["S", "1c", "2/3", "1/3", 0.9844]], "relaxed_in": "r²SCAN", "starting_structure": "a calculated one from the Materials Project"}, "ground_state": {"method": "r²SCAN", "program": "dft", "energy_above_hull_meV_per_atom": 0, "magnetic_order": "none"}, "run_times": {"this_property": ["r²SCAN relaxation in a fixed cell for the elastic constants, 5 runs (32 atoms, 64 k-points): from 14 s (1 step) to 65 s (3 steps) on 16 vCPUs (AMD EPYC), summing to 4.2 min."]}}